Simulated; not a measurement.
{"formula": "Mg3Ga4Ge2", "space_group": "P-62m", "property": "optical response and colour of a metal", "method": {"name": "r²SCAN", "program": "dft", "known_error": "In our tests on 21 metals, its reflectance near 633 nm missed the measured one by 4 percentage points in the median, but by 19 to 28 in copper, TiN and AuAl₂, and in an earlier test by 38 in VN."}, "notes": ["The spectrum is that of independent particles, without local fields or spin–orbit coupling. The free electrons' damping isn't calculated, but taken as 0.1 eV. The transitions between bands are smeared by 0.1 eV, and their lifetimes, which would smooth peaks and dips, are left out.", "A reflectance is a flat surface's at normal incidence, and the colour is that of its mirror reflection in daylight. They and ε are means over polarisations. The film is free-standing and has that mean ε, and the sunlight is AM1.5G. The sphere is far smaller than the wavelength, and a value for a range is a mean over photon energy.", "The lowest plasmon is taken as the first energy at which ε₁ rises through zero with an ε₂ under 2, or under 5 if that zero is sharp. The strongest peak of energy loss can lie far higher. Over 8 eV ε₁ often grazes zero, so the plasmon can be many eV wide, and another zero could have counted. Its energy hasn't been tested against measurement."], "structure": {"cell": {"a": 6.916, "c": 4.049}, "sites": [["Mg", "3f", 0.4111, 0, 0], ["Ga", "1a", 0, 0, 0], ["Ga", "3g", 0.7435, 0, 0.5], ["Ge", "2d", "1/3", "2/3", 0.5]], "relaxed_in": "r²SCAN", "starting_structure": "a calculated one from the Alexandria database"}, "values": {"unscreened_plasma_energy_of_free_electrons_eV": 5.89, "least_unscreened_plasma_energy_over_polarisations_eV": 5.74, "polarisation_of_plasmon_and_onset": "none, as they are those of the mean ε", "lowest_plasmon_eV": 14.25, "interband_onset_eV": null, "reflectance_percent": {"450 nm": 69, "550 nm": 68, "633 nm": 64, "650 nm": 63}, "permittivity_at_633_nm": {"ε1": -3.9, "ε2": 48}, "interband_ε2": {"0.5 eV": 71, "0.75 eV": 28, "1 eV": 31, "1.25 eV": 31, "1.5 eV": 41, "2 eV": 47, "3 eV": 23, "5 eV": 4.3}, "plasmonic_quality_−ε1/ε2_at_633_nm": 0.08, "colour_CIELAB": {"L*": 86, "a*": -2, "b*": -2, "C*": 3}, "sunlight_absorbed_by_an_opaque_piece_percent": 32, "daylight_through_a_10_nm_film_percent": 8, "width_of_hyperbolic_range_eV": 0.0, "absorption_of_a_small_sphere_in_water_um2_per_um3": {"400 to 700 nm": 7.0, "700 to 1350 nm": 3.9}, "mean_interband_ε2_from_800_to_2500_nm": 35}, "ground_state": {"method": "r²SCAN", "program": "dft", "energy_above_hull_meV_per_atom": 100, "magnetic_order": "none"}, "notes_on_the_results": {"notes": ["The free electrons' plasma energy is 5.89 eV (6.0 across c and 5.7 along c). The mean ε₁ first rises through zero at 1.15 eV, but with an ε₂ of 32 that is too damped to count as a plasmon. The lowest zero that is sharp, or has little loss, is the plasmon at 14.25 eV.", "Up to 8 eV, the mean ε₂ of the transitions between bands has a local peak of 47 at 1.9 eV. It is already over 1 at 0.3 eV, the lowest energy that is looked at, so no onset is given. A clear window, in which it stays under 1 just above the plasmon, is looked for only where the plasmon lies under 5 eV.", "At 633 nm, by axis, ε is −8.8 + 64i across c and 5.7 + 17i along c. Depending on the polarisation, it reflects 72% across c and 46% along c, a contrast of 26 points.", "Between 0.5 and 5 eV, a small sphere of it in water absorbs with its most prominent peak at 1.20 eV, where its cross-section for each volume is 4.5 μm² per μm³ and ε is −3.8 + 18i for the polarisation that absorbs most. By 5 eV that cross-section has risen further, to 49. The sphere's plasmon needs ε₁ near −3.5 and a small ε₂.", "From 1.87 eV to 2.43 eV, ε₁ is negative for one polarisation and positive for another, and that is the widest of several such stretches. But to count as hyperbolic it has to be larger in size than ε₂ in both, and no such range is 0.05 eV wide. Within that stretch it comes nearest at 2.17 eV, where ε is −20 + 50i across c and 9.0 + 23i along c."]}, "run_times": {"this_property": ["r²SCAN single point with independent-particle optics (9 atoms, 539 k-points, 106 bands, k·p interpolation between the k-points): 49 s on 4 vCPUs (AMD EPYC)."]}}